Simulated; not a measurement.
{"formula": "Sc4SeS5", "space_group": "C2/m", "property": "point defect", "of": {"defect": "Cl on S's site", "site": ["S", "4i", 0.3379, 0, 0.674]}, "method": {"name": "r²SCAN supercell at one k-point, searched from several starting structures in PBEsol, corrected for its size, and set against HSE06's band edges", "program": "VASP 6.6.1, with our DFT code for the band edges and the permittivity, and pydefect 0.10.1 for the correction"}, "notes": ["Charges from +1 to −1 were calculated, in a supercell of 50 atoms whose images lie 9.8 Å apart. There, at one mean-value k-point, away from Γ, VASP relaxed twelve defect structures with PBEsol, and then, with r²SCAN, the best at each charge that the defect held. A relaxation stops, often at its first step in the second functional, once it is predicted to gain under 4 meV more in the first or 8 meV in the second, and that gain is counted. One that runs out of steps may have up to 50 meV left. The size correction (after Kumagai and Oba) uses a static permittivity of 14 to 21 by axis, from our DFT code's perturbation theory with r²SCAN. That functional gives this crystal a direct gap of only 0.44 eV, so the permittivity is a rough one, from a coarse k-mesh that avoids the points of high symmetry. Of three sites it is on the one that is lowest at a charge of +1, by 0.36 and 1.03 eV in PBEsol. Its other charges were started only there, and on another site its levels may differ.", "Only the nearest neighbours are listed, so longer bonds may be left out."], "caution": "Some of these results are doubtful; see the notes after them.", "structure": {"cell": {"a": 16.132, "b": 3.732, "c": 7.65, "beta": 105.49}, "sites": [["Sc", "4i", 0.1809, 0, 0.1175], ["Sc", "4i", 0.495, 0, 0.7297], ["Se", "2a", 0, 0, 0], ["S", "2c", 0, 0, 0.5], ["S", "4i", 0.3386, 0, 0.1343], ["S", "4i", 0.3379, 0, 0.674]], "relaxed_in": "r²SCAN", "starting_structure": "a calculated one from the Alexandria database"}, "values": {"host_band_gap_eV": 0.99, "stable_charges": [1, 0], "transition_levels": [{"charges": "+1/0", "above_valence_band_eV": 0.97, "below_conduction_band_eV": 0.02, "kind": "shallow donor"}], "formation_energy_with_fermi_level_at_valence_band_top_eV": {"+1": -1.86, "0": -0.89}, "formation_energy_with_fermi_level_in_mid_gap_eV": -1.37, "growth_for_these_energies": {"favours_the_defect": "most", "chemical_potentials_from_elements_at_0_K_eV": {"Cl": -2.4, "S": -1.92}, "in_equilibrium_with": ["the phases into which the crystal would decompose, in its place", "solid Sc₂S₃ from the Materials Project", "solid Sc₃S₄ (structure by analogy)", "solid ScSCl from OQMD"]}}, "ground_state": {"method": "r²SCAN", "program": "our DFT code", "energy_above_hull_meV_per_atom": 95, "magnetic_order": "none"}, "notes_on_the_results": {"notes": ["Its formation energy is below zero at every Fermi level, so either the crystal takes up this defect in bulk, or a competing phase that would limit it isn't listed.", "Aligned by the mean electrostatic potential, HSE06's valence-band top lies 0.28 eV below r²SCAN's, and its conduction-band bottom 0.27 eV above r²SCAN's, whose gap is 0.45 eV with the supercell's settings. Unless it is said below, a deep level stays put while those edges move, so its depth changes by that edge's shift.", "The level (+1/0) is shallow: no deeper state of its electron was found by a search that began in PBEsol, and a hydrogen-like model with a calculated band mass of 0.44 free-electron masses binds it by roughly 0.018 eV.", "At a charge of +1, it has 3 Sc at 2.62 to 2.66 Å, where S had 3 Sc at 2.46 to 2.53 Å.", "These energies put the crystal 95 meV per atom above its competing phases of other formulas, so it is taken as level with them, which narrows the chemical potentials' range or fixes them.", "At a charge of −1 the extra electrons spread widely from each of the search's usual starting structures that settled in PBEsol, whose conduction band lies too low. So four distorted starting structures were relaxed again at a k-point where that band lies 0.26 eV higher. None gave a settled structure with those electrons localised in the gap. A DX centre isn't ruled out.", "Cl₂ is taken as no richer than at 1000 K and 1 bar, and all else is at 0 K. No growth is in equilibrium with so unstable a crystal. Its own atoms' chemical potentials are on average 0.10 eV higher than those that are used, and one element's may be many times that, which would shift the formation energies, but not the levels.", "The remaining notes are on the crystal's structure and ground state.", "In r²SCAN, a gap as narrow as this crystal's is often half the real one, or less."], "on_the_method": {"known_error": "Twenty donors' levels were 0.15 eV from measured ones on average, but the seven deeper than 0.1 eV were 0.4 off and the worst 1.4; formation energies were 0.5 eV off for Schottky and Frenkel pairs, nearly all in halides, and a like calculation of neutral oxygen vacancies was 0.8 eV off."}}, "run_times": {"this_property": ["Our DFT code, r²SCAN single point (10 atoms, 36 k-points): 7 s on 4 vCPUs (AMD EPYC).", "Our DFT code, HSE06 single point with band energies (10 atoms, 80 k-points, bands at 2 k-points): 2.3 min on 16 vCPUs (AMD EPYC).", "Our DFT code, r²SCAN single point with band energies (10 atoms, 96 k-points, bands at 4 k-points): 12 s on 4 vCPUs (AMD EPYC).", "Our DFT code, r²SCAN DFPT permittivity and Born charges with their ground state (10 atoms, 36 k-points): 82 s on 16 vCPUs (AMD EPYC).", "Our DFT code, r²SCAN DFPT Γ-point phonons with their ground state (10 atoms, 36 k-points): 5.0 min on 16 vCPUs (AMD EPYC).", "pydefect, finite-size charge corrections, 14 runs: 2 to 3 s each on 4 vCPUs (AMD EPYC), summing to 32 s.", "Its runs, timed or not, include those on the perfect crystal, and any on an element, but not those behind its hull of competing phases."]}}